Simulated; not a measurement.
{"formula": "Sn(PF6)F", "space_group": "P1", "property": "point defect", "of": {"defect": "O on F's site", "site": ["F", "1a", 0.0279, 0.9495, 0.4279]}, "method": {"name": "DD-RSH-CAM supercell at one k-point, with the atoms held where r²SCAN+rVV10 left them after a search in PBEsol, and corrected for its size", "program": "VASP 6.6.1, with our DFT code for the band gap and the permittivities, and pydefect 0.10.1 for the correction", "known_error": "Four deep acceptors' levels were 0.4 to 1.2 eV deeper than measured."}, "notes": ["Only the nearest neighbours are listed, so longer bonds may be left out.", "The remaining notes are on the crystal's structure and ground state.", "The gap of a halide in r²SCAN+rVV10 is typically 25 to 35% too narrow, by our tests."], "caution": "Some of these results are doubtful; see the notes after them.", "values": {"host_band_gap_eV": 8.4, "stable_charges": [1, 0, -1], "transition_levels": [{"charges": "+1/0", "above_valence_band_eV": 2.45, "below_conduction_band_eV": 5.95}, {"charges": "0/-1", "above_valence_band_eV": 2.76, "below_conduction_band_eV": 5.64}]}, "structure": {"cell": {"a": 4.697, "b": 6.998, "c": 7.218, "alpha": 105.32, "beta": 103.42, "gamma": 90.5}, "sites": [["Sn", "1a", 0, 0, 0], ["Sn", "1a", 0.3491, 0.6933, 0.597], ["P", "1a", 0.5954, 0.5394, 0.0864], ["P", "1a", 0.887, 0.158, 0.5167], ["F", "1a", 0.0279, 0.9495, 0.4279], ["F", "1a", 0.0847, 0.1621, 0.7375], ["F", "1a", 0.1533, 0.2774, 0.4795], ["F", "1a", 0.3365, 0.4197, 0.1269], ["F", "1a", 0.3923, 0.5331, 0.8649], ["F", "1a", 0.4656, 0.7466, 0.1751], ["F", "1a", 0.5396, 0.9243, 0.868], ["F", "1a", 0.627, 0.0338, 0.5547], ["F", "1a", 0.6955, 0.1438, 0.2962], ["F", "1a", 0.7233, 0.3342, 0.9894], ["F", "1a", 0.7583, 0.3624, 0.6064], ["F", "1a", 0.8007, 0.5497, 0.301], ["F", "1a", 0.8573, 0.6612, 0.0399], ["F", "1a", 0.986, 0.7701, 0.7274]], "relaxed_in": "r²SCAN+rVV10", "starting_structure": "a guess, made by putting other elements into another crystal's structure, and relaxing or resizing it with learned potentials"}, "ground_state": {"method": "r²SCAN+rVV10", "program": "our DFT code", "energy_above_hull_meV_per_atom": 0, "magnetic_order": "none"}, "notes_on_the_results": {"notes": ["Charges from +1 to −1 were calculated, in a supercell of 90 atoms whose images lie 10.4 Å apart. There, at one mean-value k-point, away from Γ, VASP relaxed twelve defect structures with PBEsol, and then, with r²SCAN+rVV10, the best at each charge that the defect held. A relaxation stops, often at its first step in the second functional, once it is predicted to gain under 4 meV more in the first or 8 meV in the second, and that gain is counted. One that runs out of steps may have up to 50 meV left. The size correction (after Kumagai and Oba) uses a static permittivity of 10.9 to 17.9 by axis. Of three sites it is on the one that is lowest at a charge of −1, by 0.20 and 0.22 eV in PBEsol. Its other charges were started only there, and on another site its levels may differ. Of the 14 sites that F has, only three were calculated.", "VASP then ran DD-RSH-CAM on three of the defect's structures and on the perfect cell, with the atoms held. Those are the states that were stable in r²SCAN or might become so, and the hybrid hasn't tested any other charge. The valence-band top is the perfect cell's highest level, moved by r²SCAN's step from its k-point to the true top, and the gap of 8.4 eV is DD-RSH-CAM's by our DFT code. These values leave out spin–orbit coupling, which narrows the ground state's gap by 0.05 eV. DD-RSH-CAM's share of exact exchange falls from 100% at short range to 40% at long range, which is the inverse of the crystal's electronic permittivity, and is half way between at 0.3 Å.", "As the Fermi level rises through the gap, the defect's charge goes from +1 to 0, then −1. (+1/0) lies 2.45 eV above the valence-band top and 5.95 eV below the conduction-band bottom. (0/−1) lies 2.76 eV above the valence-band top and 5.64 eV below the conduction-band bottom.", "Counting from the valence-band top, the study from r²SCAN+rVV10's energies, in HSE06's gap of 6.2 eV, has (+1/0) at 1.28 eV; (0/−1) at 1.45 eV. That puts (+1/0) 4.96 eV and (0/−1) 4.79 eV below HSE06's conduction-band bottom.", "At a charge of −1, it has 1 P at 1.62 Å and 1 Sn at 2.19 Å, where F had 1 P at 1.64 Å. At a charge of 0, with one unpaired electron and 63% of the atoms' spin on one Sn, it has 1 P at 1.66 Å and 1 Sn at 2.01 Å, where F had 1 P at 1.64 Å, and lies 0.3 Å off the site, and one Sn atom has moved 0.9 Å towards the defect's site. At a charge of +1, it has 1 P at 1.64 Å and 1 Sn at 1.96 Å, where F had 1 P at 1.64 Å, and lies 0.3 Å off the site, and one Sn atom has moved 1.6 Å towards the defect's site.", "At a charge of +1, DD-RSH-CAM leaves a force of 1.7 eV/Å, net of any in the perfect cell, on an atom, so that state might gain up to some tenths of an eV by relaxing.", "In the study in r²SCAN, the last hole at a charge of +1 is bound hardly more deeply, if at all, than one that traps itself in the perfect crystal, which gains 1.52 eV with its self-interaction avoided. So it may belong or pass to the host, and that charge may not be stable. In our tests on seven alkali halides, DD-RSH-CAM's gap was within 0.45 eV of the measured one in five, and 0.8 and 1.3 eV too wide in the two fluorides. So this gap may be too wide, and levels may lie nearer one edge or both than is given."]}, "run_times": {"this_property": ["Our DFT code, r²SCAN DFPT permittivity and Born charges with their ground state (18 atoms, 45 k-points, further k-points of its own for the field's response): 22 s on 16 vCPUs (AMD EPYC).", "Our DFT code, RPA@r²SCAN dielectric matrix at one q-point with its ground state (18 atoms, 2 k-points, 926 empty bands, 150 eV screening cutoff): 21 s on 16 vCPUs (Intel Xeon).", "Our DFT code, DD-RSH-CAM single point (18 atoms, 36 k-points): 1.9 min on 16 vCPUs (Intel Xeon).", "Our DFT code, DD-RSH-CAM's screened stand-in single point with band energies (18 atoms, 36 k-points, bands at 2 k-points): 68 s on 16 vCPUs (AMD EPYC).", "Our DFT code, r²SCAN single point (18 atoms, 45 k-points): 16 s on 4 vCPUs (AMD EPYC).", "Our DFT code, r²SCAN single point (18 atoms, 200 k-points): 14 s on 16 vCPUs (AMD EPYC).", "Our DFT code, r²SCAN single point with band energies, 3 runs (18 atoms, 45 k-points): from 6 s (bands at 30 k-points) to 20 s (bands at 170 k-points) on 16 vCPUs, summing to 37 s.", "Our DFT code, HSE06 single point with band energies (18 atoms, 36 k-points, bands at 2 k-points): 2.1 min on 16 vCPUs (Intel Xeon).", "Our DFT code, r²SCAN single point with band energies (18 atoms, 96 k-points, bands at 4 k-points): 6 s on 16 vCPUs (AMD EPYC).", "Our DFT code, r²SCAN DFPT Γ-point phonons, permittivity and Born charges with their ground state (18 atoms, 45 k-points, further k-points of its own for the field's response): 96 s on 16 vCPUs (Intel Xeon).", "pydefect, finite-size charge corrections, 13 runs: 2 to 3 s each on 4 vCPUs, summing to 32 s.", "Its runs, timed or not, include those on the perfect crystal, and the semilocal search for the defect's structures."]}}